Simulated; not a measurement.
{"formula": "Y2Cu3AuAl4", "space_group": "P-4m2", "property": "orbital make-up of the electronic states", "method": {"name": "r²SCAN, with Löwdin's projections of the states", "program": "our DFT code", "known_error": "In our tests on 61 crystals, our DFT code and VASP agreed within 0.05 eV on a centre and 1 point on a share nine times in ten, but another choice of orbitals often changes a share by 10 to 60% of itself, and typically moves a centre by 0.1 eV, or by 0.3 for an early metal's d and 0.7 for a metal's p."}, "notes": ["Our DFT code projects the states on free atoms' orbitals, made orthogonal by Löwdin's method, and our own script averages over energy, so counts and shares are approximate.", "A shell's centre is the mean energy of the middle 80% of its filled states, over all its element's atoms, and its marks are the means around their 10% and 90% points. Its count includes its share of the bonds, so a formally empty shell has one too.", "Energies are from the Fermi level, and states are counted down to −12 eV, or −17 for Y 4d and Al 3p. A shell may have gaps between its marks, so its centre is a mean and needn't be a level. Weight in a distant band can pull a mark far out, and the centre too.", "Densities of states are of both spins, and are converged to about 5%, except beside narrow peaks and in dips. Those at the Fermi level are averaged over about 0.1 eV, so beside a steep edge they take in its tail.", "The rest of the states lies in shells that aren't named, such as most elements' outer s, or in no orbital, as between the atoms. Most metals' empty p shells aren't projected on, so their neighbours' counts and shares take in part of that weight.", "The d shell of Y is wide enough to take in part of the neighbours' states, so its weight in the filled states and at the Fermi level can be too high.", "These states are calculated without spin–orbit coupling, which would split Au 5d."], "structure": {"cell": {"a": 4.155, "c": 10.21}, "sites": [["Y", "2g", 0, 0.5, 0.2547], ["Cu", "1a", 0, 0, 0], ["Cu", "2g", 0, 0.5, 0.6295], ["Au", "1b", 0.5, 0.5, 0], ["Al", "1c", 0.5, 0.5, 0.5], ["Al", "1d", 0, 0, 0.5], ["Al", "2g", 0, 0.5, 0.8619]], "relaxed_in": "r²SCAN", "starting_structure": "a calculated one from the Alexandria database"}, "values": {"filled_shells": {"Y 4d": {"electrons_per_atom": 2.2, "centre_eV": -2.11, "lower_mark_eV": -6.0, "upper_mark_eV": -0.3}, "Cu 3d": {"electrons_per_atom": 9.7, "centre_eV": -3.53, "lower_mark_eV": -4.3, "upper_mark_eV": -2.7}, "Au 5d": {"electrons_per_atom": 9.6, "centre_eV": -5.65, "lower_mark_eV": -6.6, "upper_mark_eV": -3.9}, "Al 3p": {"electrons_per_atom": 2.5, "centre_eV": -2.89, "lower_mark_eV": -6.6, "upper_mark_eV": -0.5}}, "states_at_the_fermi_level_per_eV_per_atom": 0.43, "mean_states_per_eV_per_atom_in_ranges_from_the_fermi_level": {"−1.5 to 0 eV": 0.53, "−0.3 to 0 eV": 0.45, "0 to 0.3 eV": 0.43, "0 to 1.5 eV": 0.32}, "shares_at_the_fermi_level_percent": {"Y 4d": 41, "Al 3p": 37, "Cu 3d": 7, "Au 5d": 3, "the rest": 13}, "states_at_the_fermi_level_per_eV_per_atom_of_its_element": {"Y 4d": 0.87, "Cu 3d": 0.098, "Au 5d": 0.11, "Al 3p": 0.39}}, "ground_state": {"method": "r²SCAN", "program": "our DFT code", "energy_above_hull_meV_per_atom": 57, "magnetic_order": "none"}, "notes_on_the_results": {"notes": ["Within 1.5 eV of the Fermi level the density of states, per eV and atom and averaged over about 0.1 eV, is highest (0.62) at −0.90 eV. It stays above half of that from −2.18 to +1.08 eV, which reaches beyond those 1.5 eV. Within 1.5 eV of the Fermi level it is lowest (0.21) at the upper end of that range."]}, "run_times": {"this_property": ["Our DFT code, r²SCAN single point with density of states (10 atoms, 324 k-points, 1,792-point k-mesh for the density of states): 26 s on 16 vCPUs (AMD EPYC)."]}}